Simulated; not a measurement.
{"formula": "Ca2NiRh3Ge4", "space_group": "P-4m2", "property": "plasma frequency and Fermi velocity", "method": {"name": "r²SCAN", "program": "The DFT code and BoltzTraP2 26.3.1", "known_error": "In our tests on 28 metals, its plasma frequencies missed the measured ones by 13% in the median and were mostly too high, most of all in the magnets Fe and FeSn, at 1.7 and 2.6 times the measured."}, "notes": ["BoltzTraP2 interpolated the bands from 1020 irreducible k-points. The sums over the Fermi surface are at 300 K, without spin–orbit coupling. The plasma frequency is Drude's, unscreened. All electrons are taken to have one mean free path λ, which isn't calculated. Correlations that make electrons heavier are left out.", "These are the figures of the magnetic order that is given, and can change much with that order."], "caution": "The crystal's structure or ground state is in some doubt; see the notes after the results.", "values": {"plasma_frequency_eV": 3.8, "rms_fermi_velocity_1e5_m_per_s": 4.15, "resistivity_times_mean_free_path_1e-16_ohm_m2": 15.3, "lowest_plasma_frequency_eV": 2.16, "highest_plasma_frequency_eV": 4.4, "resistivity_times_mean_free_path_along_best_axis_1e-16_ohm_m2": 11.6, "resistivity_times_mean_free_path_along_worst_axis_1e-16_ohm_m2": 42.9}, "structure": {"cell": {"a": 4.162, "c": 10.122}, "sites": [["Ca", "2g", 0, 0.5, 0.2487], ["Ni", "1a", 0, 0, 0], ["Rh", "1b", 0.5, 0.5, 0], ["Rh", "2g", 0, 0.5, 0.6314], ["Ge", "1c", 0.5, 0.5, 0.5], ["Ge", "1d", 0, 0, 0.5], ["Ge", "2g", 0, 0.5, 0.8754]], "relaxed_in": "r²SCAN", "starting_structure": "a calculated one from the Alexandria database"}, "ground_state": {"method": "r²SCAN", "program": "dft", "energy_above_hull_meV_per_atom": 106, "magnetic_order": "antiferromagnetic", "kind_of_order_is_decided_in_this_method": false}, "notes_on_the_results": {"notes": ["The plasma frequency is 4.40 eV in the ab plane and 2.16 along c, with a root mean square of 3.80. On their own k-mesh, these sums have 0.56 states per eV and atom at the Fermi level.", "The resistivity times λ is 11.6 × 10⁻¹⁶ Ω m² in the ab plane and 42.9 along c, with a harmonic mean of 15.3.", "The remaining notes are on the crystal's structure and ground state.", "The magnetic order is undecided, since the lowest states are too close to rank with confidence. DFT often gives a metal weak moments that the real one lacks, so this one's may not be real."]}, "run_times": {"this_property": ["r²SCAN single point with band energies, 12 runs (20 atoms, 288 k-points, spin-polarised): from 53 s (bands at 77 k-points) to 7.2 min (bands at 320 k-points) on 16 vCPUs, summing to 46 min.", "BoltzTraP2, band interpolation and Boltzmann transport, 5 runs (20 atoms, 34 bands): from 5 s (40 irreducible k-points) to 18 s (1,020 irreducible k-points) on 4 vCPUs (AMD EPYC), summing to 46 s.", "Together these used 12 vCPU-hours."]}}